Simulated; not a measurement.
{"formula": "Rb2MgMnCl6", "space_group": "R-3m", "property": "effective masses", "method": {"name": "r²SCAN+U+rVV10 without spin–orbit coupling or phonons, as the bare bands' conductivity masses, averaged over each edge's carriers at 300 K", "program": "The DFT code and BoltzTraP2 26.3.1"}, "notes": ["A carrier's mass is the harmonic mean over directions.", "The distance to the next band is the least at one k-point, among the states within 0.1 eV of the edge.", "The masses are averaged over magnetic domains.", "The moments are held in their order, which a real crystal may have lost at 300 K. Another order, even of nearly the same energy, can halve or double a heavy mass.", "Values are capped at 50 mₑ. A heavier mass is only rough, and the interpolation's noise can make it far too light.", "These masses can depend strongly on the U, and with the same U two codes differed by a quarter in one of our tests. Real carriers in such a crystal may hop as small polarons, which are left out.", "The remaining notes are on the crystal's structure and ground state.", "In our tests on five chlorides and bromides, the gap in r²SCAN with a U was up to 1.5 eV too narrow.", "r²SCAN+U+rVV10 can choose the wrong magnetic order, or give one to a crystal that really has none."], "caution": "Some of these results are doubtful; see the notes after them.", "structure": {"cell": {"a": 7.059, "c": 35.593}, "sites": [["Rb", "6c", 0, 0, 0.1256], ["Rb", "6c", 0, 0, 0.291], ["Mg", "6c", 0, 0, 0.4131], ["Mn", "3a", 0, 0, 0], ["Mn", "3b", 0, 0, 0.5], ["Cl", "18h", 0.1624, 0.8376, 0.4564], ["Cl", "18h", 0.167, 0.833, 0.0409]], "relaxed_in": "r²SCAN+U+rVV10 (U = 1.7 eV on Mn)", "starting_structure": "a calculated one from the Alexandria database"}, "values": {"electron_mass_mₑ": 10, "electron_masses_by_direction_mₑ": {"in the ab plane": 7.2, "along c": "over 50"}, "electron_density_of_states_mass_mₑ": 8.7, "effective_density_of_conduction_states_at_300_K_per_cm3": 6.5e+20, "distance_to_the_next_conduction_band_of_its_spin_eV": 0.0, "hole_mass_mₑ": 3.7, "hole_masses_by_direction_mₑ": {"in the ab plane": 2.5, "along c": "over 50"}, "hole_density_of_states_mass_mₑ": 5.3, "effective_density_of_valence_states_at_300_K_per_cm3": 3.1e+20, "distance_to_the_next_valence_band_of_its_spin_eV": 0.07}, "ground_state": {"method": "r²SCAN+U+rVV10", "program": "dft", "energy_above_hull_meV_per_atom": 5, "magnetic_order": "antiferromagnetic"}, "notes_on_the_results": {"notes": ["Electrons: 7.15 mₑ in the ab plane and 140 along c, with a harmonic mean of 10.5. Their density-of-states mass, with all bands and valleys, is 8.72 mₑ. At the edge's own wavevector, the next band of its spin lies 0.05 eV higher. Among the states within 0.1 eV of the edge, that vertical distance falls to zero.", "Holes: 2.45 mₑ in the ab plane and 510 along c, with a harmonic mean of 3.67. Their density-of-states mass, with all bands and valleys, is 5.30 mₑ. At the edge's own wavevector, the next band of its spin lies 0.17 eV lower. Among the states within 0.1 eV of the edge, that vertical distance falls to about 0.07 eV.", "The magnetic cell is twice as large as the crystal's primitive cell. That folds the bands, so the next band can be the same one, brought from another wavevector.", "The remaining notes are on the crystal's structure and ground state.", "The spins lie 7.1 Å or more apart and hardly couple, so they would be paramagnetic at all but the lowest temperatures."], "on_the_method": {"known_error": "We have no test on magnets or on bands as narrow as its electrons' and holes', whose masses depend strongly on the functional and the U, and whose real carriers often hop as small polarons."}}, "run_times": {"this_property": ["r²SCAN+U+rVV10 single point with band energies, 8 runs (40 atoms, 54 k-points, spin-polarised): from 80 s (bands at 20 k-points) to 5.3 min (bands at 160 k-points) on 16 vCPUs, summing to 31 min.", "BoltzTraP2, band interpolation and Boltzmann transport (40 atoms, 22 bands, 381 irreducible k-points): 4 s on 4 vCPUs (Intel Xeon).", "Together these used 8.2 vCPU-hours."]}}